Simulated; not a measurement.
{"material": "amorphous SiO₂/largely crystalline HfO₂ with an oxide layer of 75% Po and 25% La", "family": "dipole layers between amorphous silica and largely crystalline hafnia", "design": {"dopant": "La", "codopant": "Po", "share": 75}, "added_cations_1e14_per_cm2": {"La": 1.81, "Po": 5.44}, "method": "Learned potentials made this structure. NEP89 quenched the two films, and PET-MAD relaxed them, and then, with every mass set to 25 u, melted the middle of the stack at 5000 K, held it at 3200 K for 4.5 ps, cooled it to 1400 K in 9 ps and then to 100 K, and relaxed it. r²SCAN at 500 eV (PAW, Γ point, dipole correction) then relaxed it for up to 12 steps, towards 0.12 eV/Å. Atoms tagged 0 stayed where the potentials put them, and those tagged 2 moved as one body. The undoped stacks' and crystalline oxides' values were calculated beforehand in the DFT code, with the same PAW files. A threshold shift is the vacuum step of a blank, which is the same stack with a layer of HfO₂, less this stack's.", "check_against_measurements": "This method missed its check: for six elements, differences between mean shifts were 0.32 V off, where 0.25 was allowed and predicting no change gives 0.44. That supports a large change's direction, and not its size. The other quantities are unchecked. No measured shift was compared for Po.", "limits": "There is no silicon channel, gate metal or fixed charge, and the layer was put at the interface by hand. The potentials have no explicit long-range electrostatics. PET-MAD's energies favour large dipoles more than r²SCAN's do, so it probably exaggerates differences between layers. The slab's free faces can set its gap. The melt's height is fixed by an assumed volume for each oxide, which the added thickness mostly repeats.", "note": "This is one small glass. Its step scatters from glass to glass by 0.6 to 1.2 V, depending on the layer, so only the mean of many is a prediction. A state's shares are as the DFT code divides it among the atoms, and another division would give other shares.", "zero_of_the_shifts": "The blank only adds HfO₂ to HfO₂, which should shift nothing, yet its vacuum step lies 0.26 ± 0.05 V from that of the stack with no layer, for an unknown cause. So the zero of these shifts is unsure by about that much, and those from the blank were mostly more negative than the measured ones.", "threshold_shift_of_all_cells_V": {"mean": -0.697, "standard_error": 0.066, "cells": 127, "mean_from_the_stack_with_no_layer": -0.438}, "r2SCAN": {"vacuum_step_hafnia_less_silica_eV": -0.858, "slab_gap_eV": 2.925, "highest_filled_state_shares": {"O": 0.95, "Si": 0.0, "Hf": 0.05, "Po": 0.0, "La": 0.0}, "lowest_empty_state_shares": {"O": 0.44, "Si": 0.03, "Hf": 0.01, "Po": 0.52, "La": 0.0}, "threshold_shift_V": -0.635, "largest_force_left_eV_per_angstrom": 0.065, "dopants": {"La": {"effective_coordination_number": 4.68, "oxygen_bond_angstrom": 2.366, "share_of_its_oxygens_on_Si": 0.5, "share_of_its_oxygens_on_Hf": 0.33}, "Po": {"effective_coordination_number": 3.18, "oxygen_bond_angstrom": 2.033, "share_of_its_oxygens_on_Si": 0.37, "share_of_its_oxygens_on_Hf": 0.53}}, "Si_O_Si_bridges": 41, "oxygens_on_one_Si": 14, "O_O_bonds": 0}, "HSE06_on_that_structure": {"vacuum_step_hafnia_less_silica_eV": -0.926, "slab_gap_eV": 3.929}, "structure_from_the_learned_potentials": {"cell_angstrom": [10.5, 10.5, 30.0], "elements": "O Si Si O O Si Si O O Si O O Si O O O O O Si O O O O O O O O O Si O O Si O O O Si Si O O O Si O O O Si O O Si O O Si Si Si O Si O O O O Si O O Si Si Si O Si Si O O O O Hf Hf O Hf Hf O O O Hf Hf O O O O O O O O O O Hf O O O Hf Hf Hf O O O O O O Hf O Hf O O O O O O O O O Hf Hf Hf O O O Hf O O O Hf O O Hf Hf Hf O O Hf O O Hf O O Hf O Hf O Po Po O La O O O O O O O O La Po Po O O O O Po Po O", "tags": "10001011111010010011000010101010111011110000100001011100011010100010011012111211221212221212222112122111222112121122222121111112121121222211112211111111111111111111111", "positions_angstrom": [[10.454, 0.282, 9.941], [2.773, 7.508, 6.299], [5.548, 6.995, 7.104], [3.584, 1.217, 8.044], [5.58, 4.207, 13.618], [3.217, 6.475, 8.81], [0.127, 4.266, 10.418], [1.355, 4.852, 11.261], [4.711, 10.236, 9.915], [6.124, 9.821, 10.555], [8.183, 2.458, 9.525], [2.497, 7.604, 7.899], [10.186, 1.26, 16.118], [8.548, 8.969, 6.142], [0.393, 4.509, 6.878], [1.18, 7.814, 12.812], [6.854, 7.806, 7.616], [10.115, 5.268, 9.241], [3.907, 1.109, 9.603], [6.21, 10.069, 12.233], [9.142, 8.653, 8.712], [6.147, 5.694, 6.342], [2.276, 0.732, 5.912], [8.913, 0.657, 7.679], [0.599, 2.829, 9.823], [10.33, 0.14, 5.534], [6.053, 8.194, 10.811], [8.212, 4.478, 7.585], [0.917, 1.427, 10.619], [4.796, 1.503, 5.762], [9.246, 4.012, 11.321], [2.027, 4.667, 6.832], [2.95, 6.726, 10.378], [2.971, 7.695, 15.207], [4.973, 2.247, 10.084], [0.05, 9.358, 9.132], [5.254, 3.836, 9.793], [7.008, 1.94, 14.68], [5.805, 8.863, 16.168], [3.752, 2.305, 14.914], [6.69, 4.342, 7.043], [7.545, 0.778, 5.418], [4.416, 7.71, 6.147], [2.776, 3.269, 6.422], [2.9, 1.36, 15.953], [5.593, 3.934, 8.185], [2.401, 5.958, 5.864], [9.656, 5.201, 7.694], [9.346, 6.672, 7.083], [7.342, 2.35, 12.04], [8.824, 0.057, 6.147], [2.895, 5.424, 11.389], [10.442, 8.081, 11.764], [0.597, 8.32, 10.273], [1.202, 10.078, 6.239], [2.55, 5.073, 8.32], [4.798, 6.534, 8.464], [9.515, 6.699, 11.803], [3.998, 4.495, 10.539], [6.364, 1.635, 6.175], [6.637, 4.34, 10.516], [6.475, 1.238, 7.757], [7.846, 3.315, 10.868], [3.366, 1.736, 6.529], [7.773, 1.135, 8.741], [0.888, 9.844, 7.83], [5.739, 8.448, 12.417], [8.456, 7.984, 7.407], [6.737, 3.186, 5.93], [3.257, 5.568, 12.911], [7.388, 0.009, 9.857], [1.851, 8.677, 5.646], [4.593, 3.439, 20.493], [4.728, 2.248, 24.156], [9.433, 9.218, 12.198], [8.353, 3.64, 20.349], [3.289, 6.194, 19.118], [2.977, 1.1, 24.58], [7.4, 6.738, 16.969], [3.282, 1.718, 17.466], [2.975, 10.166, 23.053], [6.481, 10.164, 23.051], [4.592, 4.535, 18.849], [4.728, 3.501, 22.574], [4.652, 9.752, 18.676], [6.48, 8.791, 24.521], [9.978, 8.79, 24.532], [8.239, 8.753, 22.569], [2.902, 7.428, 20.726], [2.976, 6.352, 24.581], [4.362, 6.508, 17.187], [4.728, 0.777, 22.765], [9.976, 4.91, 23.057], [8.228, 6.029, 22.761], [6.479, 1.099, 24.579], [3.099, 9.992, 20.906], [6.314, 5.502, 18.14], [4.728, 7.499, 24.153], [1.366, 8.762, 20.253], [1.22, 8.753, 22.569], [8.23, 3.503, 22.572], [9.01, 7.208, 14.756], [6.352, 9.735, 20.869], [1.273, 1.502, 15.803], [1.227, 0.78, 22.764], [2.975, 4.912, 23.059], [4.727, 6.026, 22.766], [1.153, 3.77, 20.408], [6.621, 1.181, 17.312], [6.48, 3.541, 24.527], [8.047, 1.559, 19.788], [8.23, 0.78, 22.761], [0.534, 1.506, 12.158], [5.13, 1.636, 19.808], [1.227, 3.502, 22.577], [2.974, 8.792, 24.521], [6.478, 6.351, 24.58], [8.23, 2.247, 24.154], [6.478, 4.913, 23.056], [3.235, 0.82, 19.202], [4.729, 8.751, 22.569], [1.53, 5.186, 18.825], [10.17, 2.375, 20.811], [6.572, 0.393, 19.105], [5.291, 6.993, 19.551], [10.07, 9.912, 20.844], [9.938, 4.839, 20.923], [8.23, 7.499, 24.152], [2.707, 2.38, 20.311], [9.974, 3.539, 24.531], [10.05, 0.929, 19.477], [7.332, 2.798, 16.554], [1.224, 7.5, 24.154], [3.007, 4.801, 20.924], [9.975, 6.347, 24.581], [9.978, 10.161, 23.055], [9.978, 1.096, 24.582], [1.226, 6.027, 22.765], [4.659, 8.611, 20.498], [0.346, 2.966, 18.573], [7.699, 3.835, 18.36], [3.93, 8.493, 16.912], [2.978, 3.542, 24.532], [1.227, 2.246, 24.159], [7.772, 9.122, 18.535], [8.446, 7.822, 20.166], [5.498, 2.276, 13.41], [1.857, 4.394, 16.093], [3.887, 5.076, 15.091], [10.361, 7.58, 19.56], [2.52, 1.096, 10.425], [1.382, 10.481, 19.083], [6.063, 4.314, 16.43], [9.438, 2.784, 16.097], [3.244, 10.237, 15.782], [4.181, 8.418, 12.779], [7.907, 5.994, 19.505], [9.004, 0.768, 12.904], [0.267, 4.518, 17.224], [7.763, 8.58, 16.394], [2.554, 8.05, 18.36], [9.733, 0.63, 17.527], [6.608, 7.514, 13.384], [9.586, 0.292, 14.998], [2.518, 9.037, 13.793], [8.226, 6.19, 13.304], [6.474, 4.217, 20.919]]}, "structure_after_r2SCAN": {"cell_angstrom": [10.5, 10.5, 30.0], "elements": "O Si Si O O Si Si O O Si O O Si O O O O O Si O O O O O O O O O Si O O Si O O O Si Si O O O Si O O O Si O O Si O O Si Si Si O Si O O O O Si O O Si Si Si O Si Si O O O O Hf Hf O Hf Hf O O O Hf Hf O O O O O O O O O O Hf O O O Hf Hf Hf O O O O O O Hf O Hf O O O O O O O O O Hf Hf Hf O O O Hf O O O Hf O O Hf Hf Hf O O Hf O O Hf O O Hf O Hf O Po Po O La O O O O O O O O La Po Po O O O O Po Po O", "tags": "10001011111010010011000010101010111011110000100001011100011010100010011012111211221212221212222112122111222112121122222121111112121121222211112211111111111111111111111", "positions_angstrom": [[10.458, 0.275, 9.957], [2.773, 7.508, 6.299], [5.548, 6.995, 7.104], [3.584, 1.217, 8.044], [5.817, 4.066, 13.58], [3.217, 6.475, 8.81], [0.167, 4.253, 10.392], [1.41, 4.804, 11.238], [4.73, 10.206, 9.93], [6.158, 9.775, 10.531], [8.228, 2.465, 9.474], [2.497, 7.604, 7.899], [10.579, 1.029, 16.066], [8.548, 8.969, 6.142], [0.393, 4.509, 6.878], [1.411, 7.764, 12.718], [6.854, 7.806, 7.616], [10.115, 5.268, 9.241], [3.927, 1.083, 9.599], [6.315, 9.974, 12.211], [9.142, 8.653, 8.712], [6.147, 5.694, 6.342], [2.276, 0.732, 5.912], [8.913, 0.657, 7.679], [0.625, 2.821, 9.766], [10.33, 0.14, 5.534], [6.137, 8.143, 10.735], [8.212, 4.478, 7.585], [0.943, 1.434, 10.589], [4.796, 1.503, 5.762], [9.293, 3.992, 11.306], [2.027, 4.667, 6.832], [2.983, 6.696, 10.39], [3.178, 7.466, 15.239], [5.006, 2.209, 10.083], [0.05, 9.358, 9.132], [5.292, 3.798, 9.795], [7.306, 1.775, 14.602], [6.2, 8.609, 16.076], [4.073, 2.09, 14.86], [6.69, 4.342, 7.043], [7.545, 0.778, 5.418], [4.416, 7.71, 6.147], [2.776, 3.269, 6.422], [3.287, 1.119, 15.918], [5.593, 3.934, 8.185], [2.401, 5.958, 5.864], [9.656, 5.201, 7.694], [9.346, 6.672, 7.083], [7.475, 2.224, 11.976], [8.824, 0.057, 6.147], [2.948, 5.373, 11.379], [10.626, 8.014, 11.73], [0.676, 8.309, 10.21], [1.202, 10.078, 6.239], [2.55, 5.073, 8.32], [4.798, 6.534, 8.464], [9.748, 6.6, 11.776], [4.031, 4.462, 10.505], [6.364, 1.635, 6.175], [6.673, 4.271, 10.54], [6.475, 1.238, 7.757], [7.909, 3.266, 10.847], [3.366, 1.736, 6.529], [7.773, 1.135, 8.741], [0.888, 9.844, 7.83], [5.944, 8.329, 12.366], [8.456, 7.984, 7.407], [6.737, 3.186, 5.93], [3.352, 5.47, 12.898], [7.4, 0.0, 9.84], [1.851, 8.677, 5.646], [5.119, 3.197, 20.431], [5.266, 1.984, 24.089], [9.586, 9.105, 12.208], [8.878, 3.368, 20.298], [3.79, 5.934, 19.066], [3.515, 0.835, 24.513], [7.843, 6.532, 16.898], [3.703, 1.486, 17.418], [3.513, 9.901, 22.985], [7.018, 9.9, 22.984], [5.12, 4.304, 18.792], [5.266, 3.236, 22.507], [5.145, 9.508, 18.605], [7.018, 8.527, 24.454], [10.516, 8.526, 24.465], [8.777, 8.488, 22.502], [3.438, 7.166, 20.679], [3.513, 6.088, 24.514], [4.697, 6.279, 17.088], [5.266, 0.512, 22.698], [10.513, 4.646, 22.99], [8.765, 5.764, 22.694], [7.017, 0.835, 24.512], [3.627, 9.739, 20.836], [6.859, 5.244, 18.098], [5.265, 7.234, 24.086], [1.889, 8.505, 20.192], [1.757, 8.488, 22.502], [8.768, 3.238, 22.505], [9.315, 7.135, 14.682], [6.874, 9.47, 20.795], [1.667, 1.216, 15.742], [1.765, 0.515, 22.696], [3.512, 4.647, 22.992], [5.264, 5.762, 22.699], [1.678, 3.508, 20.354], [7.148, 0.858, 17.235], [7.017, 3.276, 24.46], [8.56, 1.314, 19.746], [8.768, 0.515, 22.693], [0.564, 1.569, 12.124], [5.645, 1.401, 19.717], [1.764, 3.237, 22.51], [3.511, 8.527, 24.453], [7.015, 6.086, 24.512], [8.768, 1.982, 24.087], [7.015, 4.648, 22.989], [3.742, 0.579, 19.154], [5.266, 8.487, 22.502], [2.034, 4.913, 18.728], [10.719, 2.094, 20.77], [7.09, 0.15, 19.064], [5.8, 6.767, 19.422], [10.578, 9.639, 20.777], [10.468, 4.575, 20.844], [8.767, 7.234, 24.085], [3.237, 2.136, 20.253], [10.511, 3.274, 24.463], [10.566, 0.667, 19.431], [7.767, 2.54, 16.503], [1.762, 7.235, 24.086], [3.534, 4.554, 20.847], [10.512, 6.082, 24.514], [10.516, 9.896, 22.987], [10.515, 0.831, 24.514], [1.763, 5.763, 22.698], [5.173, 8.357, 20.435], [0.809, 2.712, 18.518], [8.215, 3.568, 18.294], [4.35, 8.272, 16.877], [3.515, 3.277, 24.465], [1.764, 1.981, 24.092], [8.257, 8.866, 18.493], [8.975, 7.568, 20.118], [5.743, 2.14, 13.403], [2.143, 4.155, 15.972], [4.132, 4.928, 15.032], [10.877, 7.312, 19.525], [2.539, 1.073, 10.417], [1.89, 10.242, 19.036], [6.551, 4.081, 16.392], [9.855, 2.564, 16.05], [3.657, 10.007, 15.713], [4.434, 8.226, 12.883], [8.439, 5.755, 19.44], [9.143, 0.648, 12.915], [0.68, 4.275, 17.229], [8.154, 8.39, 16.359], [3.019, 7.841, 18.367], [10.198, 0.37, 17.481], [6.919, 7.414, 13.246], [9.921, 0.099, 14.944], [2.759, 8.81, 13.848], [8.5, 6.104, 13.269], [7.002, 3.971, 20.841]]}, "run_times": ["melt and quench of 2 cells with the learned potential PET-MAD, 64 runs (167 atoms): 2,121 to 5,614 s each on 4 vCPUs (AMD EPYC, Intel Xeon).", "r²SCAN relaxation, 128 runs (167 atoms): 525 to 2,650 s each on 16 vCPUs (AMD EPYC, Intel Xeon).", "HSE06 single point, 4 runs (167 atoms): 605 to 1,013 s each on 16 vCPUs (AMD EPYC)."]}